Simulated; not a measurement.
{"formula": "LiEu2IrO6", "space_group": "P2_1/c", "property": "Mössbauer parameters", "of": {"nucleus": "151Eu"}, "method": {"name": "r²SCAN", "program": "dft", "known_error": "In our tests its isomer shifts missed 26 measured ones by 1.3 mm/s on average, of a range of 14."}, "notes": ["The parameters are for atoms at rest. Velocities are for the γ ray of 21.54 keV. The coupling is eQVzz, for the ground level's tabulated quadrupole moment Q of +903 mb (Stone, IAEA, INDC(NDS)-0833, 2021).", "The isomer shift is against EuF₃, from the density at the nucleus by a straight line that is fitted to the measured shifts of 26 sites. It spreads the shifts of Eu(II) about half as widely again as they are measured. For Eu(III) it has held only in oxides and a fluoride. Beside Cl and Br, r²SCAN left that ion partly divalent, and its shift 4 mm/s too low. We haven't compared this nucleus's calculated couplings with measured ones.", "Spin–orbit coupling is left out, which can move the gradients at and beside Eu and Ir. In our tests it moved some heavy elements' by next to nothing, and Bi's in Bi₂Se₃ by over half.", "The gradients are those of the magnetic state, whose order, uneven filling of the orbitals or slight distortion can give a site a gradient or an asymmetry that the structure's symmetry forbids.", "In a metal, Eu that is really trivalent or of intermediate valence can come out too nearly divalent, with a shift that is several mm/s too low.", "The remaining notes are on the crystal's structure and ground state.", "r²SCAN can make the volume of a compound of divalent Eu 5% too small. It also binds trivalent Eu too weakly, by about 0.6 eV for each Eu atom beyond its usual error, in our test against measurement.", "The magnetic orders were compared without spin–orbit coupling, which is strong on Ir, and can change which is lowest.", "r²SCAN can give a metal moments that are too large, or that the real one lacks, and can choose the wrong order."], "caution": "The crystal's structure or ground state is in some doubt; see the notes after the results.", "values": {"sites": {"Eu": {"isomer_shift_mm_per_s": -2.5, "quadrupole_coupling_mm_per_s": null}}}, "structure": {"cell": {"a": 5.421, "b": 5.679, "c": 9.337, "beta": 125}, "sites": [["Li", "2a", 0, 0, 0], ["Eu", "4e", 0.2361, 0.0618, 0.748], ["Ir", "2d", 0.5, 0, 0.5], ["O", "4e", 0.1583, 0.1848, 0.4557], ["O", "4e", 0.2704, 0.7095, 0.4518], ["O", "4e", 0.3463, 0.0263, 0.2557]], "relaxed_in": "r²SCAN", "starting_structure": "a measured one from the Crystallography Open Database"}, "ground_state": {"method": "r²SCAN", "program": "dft", "energy_above_hull_meV_per_atom": 0, "magnetic_order": "ferrimagnetic"}, "notes_on_the_results": {"notes": ["At Eu the calculation gives a quadrupole coupling eQVzz of −14.24 mm/s, from Vzz = −11.3 at 44° to its shortest bond (to O) and η = 0.47, with Vzz in 10²¹ V/m².", "No quadrupole coupling is given as a value, since the f shell isn't half full, and this calculation can't be relied on for which of its orbitals are filled.", "No hyperfine field is given, since in our tests at Eu and Gd its contact part was 3 to 8 times the whole measured field.", "The remaining notes are on the crystal's structure and ground state.", "Its Eu has a moment of about 6 μB, which marks it as trivalent, or nearly so. The real trivalent ion has no moment in its ground state, since its orbital moment, which is left out here, cancels its spin. r²SCAN also puts its one empty majority-spin 4f level at or just above the Fermi level, which closes any real gap or makes it far too narrow.", "r²SCAN puts europium's filled 4f states too high, which often closes a gap, and then makes its magnetic order unreliable. In that functional the crystal's electrons nearly fill whole bands, so the real one may well be a semiconductor."]}, "run_times": {"this_property": ["r²SCAN single point with electric field gradients, 2 runs (20 atoms, spin-polarised): 2.4 min (378 k-points) and 4.1 min (768 k-points) on 16 vCPUs (AMD EPYC)."]}}